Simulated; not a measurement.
{"formula": "C14H26N4O10", "space_group": "P-1", "property": "relaxed structure and formation energy", "method": {"name": "r²SCAN+rVV10", "program": "dft", "known_error": "On molecular and organic crystals with hydrogen in our tests, none with a Hubbard U, it put 14 formation energies 0.1 eV per atom below their measured enthalpies, and made volumes 5% too small, on average. Its competing phases and elements may have used any of our builds. Put on one zero, their energies agreed within 0.13 meV per atom in nine of ten, but about one magnetic run in fifty ended in another state."}, "notes": ["The hull is built from a list of measured and predicted phases of these elements, in the same method. Most of those were relaxed by a learned potential and then loosely by DFT, which in a few left the potential's cell as it was.", "The formation energy leaves out zero-point energy, which matters with so much hydrogen, and in our tests those of compounds rich in N–H bonds lay 0.06 to 0.19 eV per atom below their measured enthalpies.", "The cohesive energy is relative to free atoms, and not to free molecules.", "An organic compound can lie far above the hull and still keep, since its bonds change only over high barriers.", "The groups are judged by their atoms' distances, and leave out bonds to metals.", "A label such as C1 counts that element's sites, in the structure's order.", "The formation energy is relative to graphite, H₂ molecules, O₂ molecules and N₂ molecules.", "Our list of phases has no other structure of this formula, so none was compared.", "In a crystal of molecules, the gap in r²SCAN+rVV10 was typically 35 to 45% narrower than by G₀W₀ in our tests."], "values": {"formation_energy_eV_per_atom": -0.562, "energy_above_hull_meV_per_atom": 107, "cohesive_energy_eV_per_atom": 4.57, "band_gap_eV": 3.41, "gap_is_direct": false, "least_direct_gap_eV": 3.44, "density_g_per_cm3": 1.55, "volume_Å3_per_atom": 8.14, "magnetic_order": "none", "covalent_groups_of_non_metals_per_formula_unit": {"C2H10N2": 2, "C10H2O8": 1, "H2O": 2}, "dimensions_of_bonding": 0, "is_polar": false, "nearest_neighbours_Å": {"H–O": 0.98, "H–N": 1.03, "C–H": 1.08, "C–O": 1.26, "C–C": 1.39}, "neighbours": {"C1 and C4": "2 H at 1.09 Å (108 to 109° apart), 1 N at 1.48 Å and 1 C at 1.51 Å (N–C–C 112°)", "C2 and C6": "3 C at 1.39 to 1.51 Å", "C3": "1 H at 1.08 Å and 2 C at 1.39 Å (C–C–C 122°)", "C5 and C7": "2 O at 1.26 Å (124 to 125° apart) and 1 C at 1.50 to 1.51 Å", "H1, H2, H3, H4 and H7": "1 C at 1.08 to 1.09 Å", "H5, H6 and H11": "1 N at 1.03 to 1.04 Å, facing 1 O at 1.80 to 1.84 Å (N–H···O 159 to 164°)", "H8, H9 and H10": "1 N at 1.04 to 1.05 Å, facing 1 O at 1.71 to 1.73 Å (N–H···O 159 to 176°)", "H12": "1 O at 0.99 Å, facing 1 O at 1.71 Å (O–H···O 170°)", "H13": "1 O at 0.98 Å, facing 1 O at 1.81 Å (O–H···O 155°)", "O1, O2, O3 and O5": "1 C at 1.26 Å", "O4": "2 H at 0.98 and 0.99 Å (110° apart)", "N1 and N2": "3 H at 1.03 to 1.05 Å and 1 C at 1.48 Å"}, "lowest_mixture_of_other_formulas": [{"formula": "(NH4)2CO3·H2O", "space_group": "Pnma", "share_of_atoms": 0.472, "formation_energy_eV_per_atom": -0.855, "structure_is_from": "OQMD"}, {"formula": "C", "share_of_atoms": 0.232}, {"formula": "H2O", "space_group": "R-3", "share_of_atoms": 0.167, "formation_energy_eV_per_atom": -1.067, "structure_is_from": "the Materials Project"}, {"formula": "NH3·H2O", "space_group": "Pbca", "share_of_atoms": 0.13, "formation_energy_eV_per_atom": -0.675}], "energy_above_that_mixture_meV_per_atom": 107}, "structure": {"cell": {"a": 6.405, "b": 8.132, "c": 9.772, "alpha": 112.59, "beta": 105.62, "gamma": 96.16}, "sites": [["C", "2i", 0.0664, 0.3767, 0.2944], ["C", "2i", 0.083, 0.0654, 0.664], ["C", "2i", 0.1038, 0.8872, 0.4083], ["C", "2i", 0.1173, 0.5981, 0.8252], ["C", "2i", 0.1642, 0.1472, 0.8411], ["C", "2i", 0.1883, 0.9502, 0.5713], ["C", "2i", 0.3824, 0.8872, 0.6449], ["H", "2i", -0.0006, 0.28, 0.3332], ["H", "2i", 0.0501, 0.5179, 0.8777], ["H", "2i", 0.1465, 0.5088, 0.3962], ["H", "2i", 0.1868, 0.7999, 0.3368], ["H", "2i", 0.1764, 0.2008, 0.1199], ["H", "2i", 0.1738, 0.8442, 0.0257], ["H", "2i", 0.2261, 0.5254, 0.7681], ["H", "2i", 0.3106, 0.8589, 0.9042], ["H", "2i", 0.3354, 0.4155, 0.2233], ["H", "2i", 0.3449, 0.2648, 0.307], ["H", "2i", 0.4025, 0.7591, 0.0197], ["H", "2i", 0.4631, 0.3341, 0.8018], ["H", "2i", 0.4837, 0.7162, 0.3592], ["O", "2i", 0.0528, 0.0801, 0.9037], ["O", "2i", 0.3273, 0.2851, 0.9152], ["O", "2i", 0.4319, 0.9258, 0.7893], ["O", "2i", 0.4338, 0.6325, 0.2473], ["O", "2i", 0.4827, 0.7945, 0.5587], ["N", "2i", 0.2418, 0.3086, 0.2317], ["N", "2i", 0.2583, 0.7766, 0.9534]], "relaxed_in": "r²SCAN+rVV10", "before_relaxation": {"source": "a measured one from the Crystallography Open Database", "space_group": "P-1", "cell": {"a": 6.428, "b": 8.394, "c": 9.893, "alpha": 112.39, "beta": 105.71, "gamma": 95.88}, "sites": [["C", "2i", 0.0654, 0.3709, 0.289], ["C", "2i", 0.0814, 0.0635, 0.6623], ["C", "2i", 0.101, 0.8864, 0.4105], ["C", "2i", 0.1203, 0.6073, 0.8312], ["C", "2i", 0.162, 0.144, 0.8383], ["C", "2i", 0.1841, 0.9477, 0.5715], ["C", "2i", 0.3764, 0.882, 0.6451], ["H", "2i", 0.0022, 0.2871, 0.3237], ["H", "2i", 0.0552, 0.5388, 0.8781], ["H", "2i", 0.1323, 0.4865, 0.3804], ["H", "2i", 0.1705, 0.8085, 0.3488], ["H", "2i", 0.1785, 0.2087, 0.1341], ["H", "2i", 0.1799, 0.8345, 0.0165], ["H", "2i", 0.2153, 0.5394, 0.7792], ["H", "2i", 0.3012, 0.8516, 0.9126], ["H", "2i", 0.3208, 0.3913, 0.2152], ["H", "2i", 0.3345, 0.2728, 0.2953], ["H", "2i", 0.3827, 0.7641, 0.0154], ["H", "2i", 0.4787, 0.3397, 0.7899], ["H", "2i", 0.4803, 0.6909, 0.3446], ["O", "2i", 0.0527, 0.0785, 0.9011], ["O", "2i", 0.3231, 0.278, 0.9105], ["O", "2i", 0.4297, 0.9252, 0.7891], ["O", "2i", 0.4478, 0.6235, 0.2526], ["O", "2i", 0.4685, 0.7849, 0.5587], ["N", "2i", 0.242, 0.3045, 0.2274], ["N", "2i", 0.2596, 0.7813, 0.9561]]}}, "measured": ["Measured at 120 K: a = 6.428 Å, b = 8.394 Å, c = 9.893 Å, α = 112.39°, β = 105.71° and γ = 95.88° (Rafizadeh et al., Acta Crystallographica E, 2006; COD 2211062). The relaxed volume is 4.9% smaller. In the measured cell, the relaxed fractional coordinates put every atom but H within 0.14 Å of its measured place, and every H within 0.21 Å. A measured place of H is often rough, above all where it was found with X-rays, which hardly see H and put it too near the atom that it is bonded to."], "notes_on_the_results": {"notes": ["DFT reaches this structure both by itself and after a learned potential has taken the relaxation's first steps. No distortion of lower symmetry was looked for, except any that an order of spins or orbitals brings, so the crystal may be unstable against one.", "The strongest bonds, judged by their lengths, form separate C₁₀H₂O₈, C₂H₁₀N₂ and H₂O groups, and the shortest contact between those is H–O at 1.71 Å. Between atoms other than H it is O–O at 2.69 Å.", "No moments survive from a start with parallel spins.", "The band gap is indirect, from Γ to the zone-boundary point k = (0.5, 0, −0.5). The least direct gap lies at a point near k = (−0.31, 0.16, 0.12). Here k is in the reciprocal axes of the conventional cell."]}, "run_times": {"relaxation_and_ground_state": ["The learned potential PET-MAD, first guess at the structure, which DFT may not use (54 atoms): 30 s on 4 vCPUs (AMD EPYC).", "r²SCAN+rVV10 single point, 2 runs (54 atoms, 36 k-points, spin-polarised): 15 to 20 s each on 16 vCPUs (AMD EPYC).", "r²SCAN+rVV10 relaxation, 4 runs (54 atoms): from 13 s (18 k-points, 8 steps) to 28 s (36 k-points, 12 steps) on 16 vCPUs (AMD EPYC), summing to 84 s.", "r²SCAN+rVV10 single point with band energies, 2 runs (54 atoms, 36 k-points): 13 s (bands at 53 k-points) and 16 s (bands at 117 k-points) on 16 vCPUs (AMD EPYC).", "Together these used 41 vCPU-minutes."]}}